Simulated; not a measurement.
{"formula": "CoNiAs", "space_group": "P4/nmm", "property": "band gap", "method": {"name": "HSE06, without phonons or spin–orbit coupling", "program": "dft", "known_error": "In our tests HSE06 closed several narrow gaps, of up to 0.3 eV, and an optical one of 0.75 eV. A zero can also be false where the real crystal has a lower symmetry."}, "notes": ["The remaining notes are on the crystal's structure and ground state.", "r²SCAN puts the magnetic metals Cr, Fe and Co too low in energy beside many of their compounds, so one that has been made can seem unstable, most of all where that element is among its competing phases."], "values": {"band_gap_eV": 0.0}, "structure": {"origin_choice": 2, "cell": {"a": 3.569, "c": 5.731}, "sites": [["Co", "2a", 0.75, 0.25, 0], ["Ni", "2c", 0.25, 0.25, 0.3479], ["As", "2c", 0.25, 0.25, 0.744]], "relaxed_in": "r²SCAN", "starting_structure": "a calculated one from the Open Quantum Materials Database"}, "ground_state": {"method": "r²SCAN", "program": "dft", "energy_above_hull_meV_per_atom": 72, "band_gap_eV": 0.0, "magnetic_order": "none"}, "run_times": {"this_property": ["HSE06 single point with band energies (6 atoms, 216 k-points, bands at 5 k-points): 29 s on 16 vCPUs (Intel Xeon)."]}}